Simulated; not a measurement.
{"material": "amorphous Be₀.₉Mg₀.₁O₁ on GaN", "family": "amorphous insulators on GaN and silicon carbide", "design": {"channel": "GaN", "host": "Be", "guest": "Mg", "share": 0.1, "nitrogen": 0}, "what": "one periodic stack of amorphous Be₀.₉Mg₀.₁O₁ and GaN(0001), with two interfaces", "formula": "Be71Ga120Mg8H18N120O88", "method": "Quenched from the melt with the learned potential PET-MAD, and partly relaxed in r²SCAN with the channel's inner planes held. The barriers use this stack's line-up, HSE06 edges for the channel, and dielectric-dependent PBE0 edges for the vibrating glass. The channel is two mirrored halves, whose backs are capped with hydrogen and face each other across a gap.", "check_against_measurements": {"summary": "Barriers for holes were compared with 18 photoemission values from three groups, mostly of simple oxides on GaN. A change of insulator within one group's values was 0.63 eV off, against 1.03 eV for predicting no change, but among the metal oxides alone it was hardly better than predicting no change. Barriers for electrons failed the same check (1.6 eV off, no better than no change), and oxynitrides, the interface's own dipole and the other properties are unchecked.", "properties": {"barrier for holes": {"bar": "missed, with an error in a change of 0.63 eV, where 0.5 was allowed and predicting no change gives 1.03", "least_change_taken_as_resolved": "0.65 eV"}}, "failed": {"barrier for electrons": "an error in a change of 1.63 eV, against a bar of 0.50 and 1.60 for predicting no change"}}, "known_limit": "Against 12 measured cases on GaN and SiC, ten of this method's conduction edges were within about 0.8 eV, as often high as low. MgO's was about 3 eV too low, and that of an oxide of Al and Ti 1.5 eV too high. So a change in the barrier for electrons between insulators was no better than predicting none.", "caveats": ["By our own rule, a cell is partly crystallised if its cations' strongest Bragg peak is over half a perfect crystal's. Glassy ones have 0.15 to 0.4 of it, and some lie between.", "The hybrid's gaps of these glasses can miss those of real films by about 2 eV either way. Silica's is 9.9 eV against a measured 8.9 (Afanas'ev and Stesmans, 2000), and MgO's barriers on GaN are 2.3 eV for holes and 0.1 for electrons, against a measured 1.2 and 2.8 (Supardan and colleagues, 2019)."], "quench_ps": 14.7, "partly_crystallised": false, "strongest_bragg_peak_of_the_cations": 0.12, "barriers_ev": {"electrons": 2.415, "holes": 2.349}, "r2scan_gap_at_one_k_point_ev": 2.428, "largest_force_left_ev_angstrom": 0.126, "structure_from_learned_potential": {"lattice_angstrom": [[9.567, 5.524, 0.0], [-9.567, 5.524, 0.0], [0.0, 0.0, 45.62]], "sites_fractional": [["Ga", 0.9955, 0.4979, 0.6175], ["Ga", 0.1801, 0.8375, 0.6139], ["Ga", 0.0028, 0.0105, 0.6157], ["Ga", 0.1709, 0.3379, 0.614], ["Ga", 0.3421, 0.6652, 0.6156], ["Ga", 0.3408, 0.1725, 0.6159], ["Ga", 0.5105, 0.499, 0.6155], ["Ga", 0.6712, 0.8294, 0.6139], ["Ga", 0.5064, 0.0043, 0.6118], ["Ga", 0.6677, 0.3356, 0.6131], ["Ga", 0.8521, 0.6768, 0.616], ["Ga", 0.8326, 0.1713, 0.613], ["N", 0.169, 0.6608, 0.6027], ["N", 0.3404, 0.007, 0.6], ["N", 0.1718, 0.1713, 0.6019], ["N", 0.3413, 0.4997, 0.6009], ["N", 0.5034, 0.8314, 0.6006], ["N", 0.5018, 0.3339, 0.5997], ["N", 0.6779, 0.6661, 0.6008], ["N", 0.8333, 0.0022, 0.6009], ["N", 0.669, 0.1709, 0.5984], ["N", 0.8375, 0.5041, 0.6008], ["N", 0.0136, 0.8481, 0.6012], ["N", 0.0027, 0.3369, 0.6011], ["Ga", 0.1665, 0.6647, 0.5589], ["Ga", 0.3339, 0.0015, 0.5577], ["Ga", 0.1675, 0.1668, 0.5585], ["Ga", 0.3348, 0.4999, 0.5582], ["Ga", 0.5001, 0.8323, 0.5578], ["Ga", 0.4999, 0.3334, 0.5577], ["Ga", 0.6682, 0.6657, 0.5583], ["Ga", 0.8333, 0.0, 0.558], ["Ga", 0.6669, 0.1675, 0.5568], ["Ga", 0.8342, 0.501, 0.5583], ["Ga", 0.0014, 0.8354, 0.5584], ["Ga", 0.0004, 0.3346, 0.5582], ["N", 0.0, 0.5, 0.5441], ["N", 0.1667, 0.8333, 0.5441], ["N", 0.0, 0.0, 0.5441], ["N", 0.1667, 0.3333, 0.5441], ["N", 0.3333, 0.6667, 0.5441], ["N", 0.3333, 0.1667, 0.5441], ["N", 0.5, 0.5, 0.5441], ["N", 0.6667, 0.8333, 0.5441], ["N", 0.5, 0.0, 0.5441], ["N", 0.6667, 0.3333, 0.5441], ["N", 0.8333, 0.6667, 0.5441], ["N", 0.8333, 0.1667, 0.5441], ["Ga", 0.0, 0.5, 0.5012], ["Ga", 0.1667, 0.8333, 0.5012], ["Ga", 0.0, 0.0, 0.5012], ["Ga", 0.1667, 0.3333, 0.5012], ["Ga", 0.3333, 0.6667, 0.5012], ["Ga", 0.3333, 0.1667, 0.5012], ["Ga", 0.5, 0.5, 0.5012], ["Ga", 0.6667, 0.8333, 0.5012], ["Ga", 0.5, 0.0, 0.5012], ["Ga", 0.6667, 0.3333, 0.5012], ["Ga", 0.8333, 0.6667, 0.5012], ["Ga", 0.8333, 0.1667, 0.5012], ["N", 0.1667, 0.6667, 0.4871], ["N", 0.3333, 1.0, 0.4871], ["N", 0.1667, 0.1667, 0.4871], ["N", 0.3333, 0.5, 0.4871], ["N", 0.5, 0.8333, 0.4871], ["N", 0.5, 0.3333, 0.4871], ["N", 0.6667, 0.6667, 0.4871], ["N", 0.8333, 1.0, 0.4871], ["N", 0.6667, 0.1667, 0.4871], ["N", 0.8333, 0.5, 0.4871], ["N", 0.0, 0.8333, 0.4871], ["N", 1.0, 0.3333, 0.4871], ["Ga", 0.1667, 0.6667, 0.4442], ["Ga", 0.3333, 1.0, 0.4442], ["Ga", 0.1667, 0.1667, 0.4442], ["Ga", 0.3333, 0.5, 0.4442], ["Ga", 0.5, 0.8333, 0.4442], ["Ga", 0.5, 0.3333, 0.4442], ["Ga", 0.6667, 0.6667, 0.4442], ["Ga", 0.8333, 1.0, 0.4442], ["Ga", 0.6667, 0.1667, 0.4442], ["Ga", 0.8333, 0.5, 0.4442], ["Ga", 0.0, 0.8333, 0.4442], ["Ga", 1.0, 0.3333, 0.4442], ["N", 0.0, 0.5, 0.4302], ["N", 0.1667, 0.8333, 0.4302], ["N", 0.0, 0.0, 0.4302], ["N", 0.1667, 0.3333, 0.4302], ["N", 0.3333, 0.6667, 0.4302], ["N", 0.3333, 0.1667, 0.4302], ["N", 0.5, 0.5, 0.4302], ["N", 0.6667, 0.8333, 0.4302], ["N", 0.5, 0.0, 0.4302], ["N", 0.6667, 0.3333, 0.4302], ["N", 0.8333, 0.6667, 0.4302], ["N", 0.8333, 0.1667, 0.4302], ["Ga", 0.0, 0.5, 0.3873], ["Ga", 0.1667, 0.8333, 0.3873], ["Ga", 0.0, 0.0, 0.3873], ["Ga", 0.1667, 0.3333, 0.3873], ["Ga", 0.3333, 0.6667, 0.3873], ["Ga", 0.3333, 0.1667, 0.3873], ["Ga", 0.5, 0.5, 0.3873], ["Ga", 0.6667, 0.8333, 0.3873], ["Ga", 0.5, 0.0, 0.3873], ["Ga", 0.6667, 0.3333, 0.3873], ["Ga", 0.8333, 0.6667, 0.3873], ["Ga", 0.8333, 0.1667, 0.3873], ["N", 0.1667, 0.6667, 0.3733], ["N", 0.3333, 1.0, 0.3733], ["N", 0.1667, 0.1667, 0.3733], ["N", 0.3333, 0.5, 0.3733], ["N", 0.5, 0.8333, 0.3733], ["N", 0.5, 0.3333, 0.3733], ["N", 0.6667, 0.6667, 0.3733], ["N", 0.8333, 1.0, 0.3733], ["N", 0.6667, 0.1667, 0.3733], ["N", 0.8333, 0.5, 0.3733], ["N", 0.0, 0.8333, 0.3733], ["N", 1.0, 0.3333, 0.3733], ["H", 0.3333, 1.0, 0.3509], ["H", 0.1667, 0.1667, 0.3509], ["H", 0.3333, 0.5, 0.3509], ["H", 0.5, 0.8333, 0.3509], ["H", 0.6667, 0.6667, 0.3509], ["H", 0.6667, 0.1667, 0.3509], ["H", 0.8333, 0.5, 0.3509], ["H", 0.0, 0.8333, 0.3509], ["H", 1.0, 0.3333, 0.3509], ["Ga", 0.9956, 0.4959, 0.9968], ["Ga", 0.1652, 0.8249, 0.9996], ["Ga", 0.0009, 0.9917, 0.9979], ["Ga", 0.1669, 0.3267, 0.9995], ["Ga", 0.3289, 0.662, 0.9998], ["Ga", 0.338, 0.16, 0.0005], ["Ga", 0.4992, 0.4924, 0.9991], ["Ga", 0.6575, 0.8267, 0.0025], ["Ga", 0.4953, 0.9916, 0.9993], ["Ga", 0.6706, 0.325, 0.0015], ["Ga", 0.8323, 0.6637, 0.0021], ["Ga", 0.8289, 0.1569, 0.9999], ["N", 0.1612, 0.6573, 0.0137], ["N", 0.33, 0.991, 0.0145], ["N", 0.1663, 0.1588, 0.0132], ["N", 0.3329, 0.4967, 0.0133], ["N", 0.4904, 0.826, 0.0159], ["N", 0.5031, 0.3286, 0.0141], ["N", 0.6619, 0.6607, 0.0141], ["N", 0.8355, 0.9929, 0.0132], ["N", 0.6629, 0.155, 0.0148], ["N", 0.8334, 0.4961, 0.0143], ["N", 0.0024, 0.8313, 0.0147], ["N", 0.9975, 0.3282, 0.0118], ["Ga", 0.1658, 0.6654, 0.0564], ["Ga", 0.3329, 0.9984, 0.0568], ["Ga", 0.1663, 0.1651, 0.0563], ["Ga", 0.3337, 0.5002, 0.0564], ["Ga", 0.4979, 0.8327, 0.0576], ["Ga", 0.5004, 0.333, 0.0568], ["Ga", 0.6657, 0.6654, 0.057], ["Ga", 0.8348, 0.9995, 0.0565], ["Ga", 0.6657, 0.1644, 0.0571], ["Ga", 0.8343, 0.4997, 0.0569], ["Ga", 0.0013, 0.8343, 0.0569], ["Ga", 0.9999, 0.3335, 0.0558], ["N", 0.0, 0.5, 0.071], ["N", 0.1667, 0.8333, 0.071], ["N", 0.0, 0.0, 0.071], ["N", 0.1667, 0.3333, 0.071], ["N", 0.3333, 0.6667, 0.071], ["N", 0.3333, 0.1667, 0.071], ["N", 0.5, 0.5, 0.071], ["N", 0.6667, 0.8333, 0.071], ["N", 0.5, 0.0, 0.071], ["N", 0.6667, 0.3333, 0.071], ["N", 0.8333, 0.6667, 0.071], ["N", 0.8333, 0.1667, 0.071], ["Ga", 0.0, 0.5, 0.1139], ["Ga", 0.1667, 0.8333, 0.1139], ["Ga", 0.0, 0.0, 0.1139], ["Ga", 0.1667, 0.3333, 0.1139], ["Ga", 0.3333, 0.6667, 0.1139], ["Ga", 0.3333, 0.1667, 0.1139], ["Ga", 0.5, 0.5, 0.1139], ["Ga", 0.6667, 0.8333, 0.1139], ["Ga", 0.5, 0.0, 0.1139], ["Ga", 0.6667, 0.3333, 0.1139], ["Ga", 0.8333, 0.6667, 0.1139], ["Ga", 0.8333, 0.1667, 0.1139], ["N", 0.1667, 0.6667, 0.1279], ["N", 0.3333, 1.0, 0.1279], ["N", 0.1667, 0.1667, 0.1279], ["N", 0.3333, 0.5, 0.1279], ["N", 0.5, 0.8333, 0.1279], ["N", 0.5, 0.3333, 0.1279], ["N", 0.6667, 0.6667, 0.1279], ["N", 0.8333, 1.0, 0.1279], ["N", 0.6667, 0.1667, 0.1279], ["N", 0.8333, 0.5, 0.1279], ["N", 0.0, 0.8333, 0.1279], ["N", 1.0, 0.3333, 0.1279], ["Ga", 0.1667, 0.6667, 0.1708], ["Ga", 0.3333, 1.0, 0.1708], ["Ga", 0.1667, 0.1667, 0.1708], ["Ga", 0.3333, 0.5, 0.1708], ["Ga", 0.5, 0.8333, 0.1708], ["Ga", 0.5, 0.3333, 0.1708], ["Ga", 0.6667, 0.6667, 0.1708], ["Ga", 0.8333, 1.0, 0.1708], ["Ga", 0.6667, 0.1667, 0.1708], ["Ga", 0.8333, 0.5, 0.1708], ["Ga", 0.0, 0.8333, 0.1708], ["Ga", 1.0, 0.3333, 0.1708], ["N", 0.0, 0.5, 0.1848], ["N", 0.1667, 0.8333, 0.1848], ["N", 0.0, 0.0, 0.1848], ["N", 0.1667, 0.3333, 0.1848], ["N", 0.3333, 0.6667, 0.1848], ["N", 0.3333, 0.1667, 0.1848], ["N", 0.5, 0.5, 0.1848], ["N", 0.6667, 0.8333, 0.1848], ["N", 0.5, 0.0, 0.1848], ["N", 0.6667, 0.3333, 0.1848], ["N", 0.8333, 0.6667, 0.1848], ["N", 0.8333, 0.1667, 0.1848], ["Ga", 0.0, 0.5, 0.2277], ["Ga", 0.1667, 0.8333, 0.2277], ["Ga", 0.0, 0.0, 0.2277], ["Ga", 0.1667, 0.3333, 0.2277], ["Ga", 0.3333, 0.6667, 0.2277], ["Ga", 0.3333, 0.1667, 0.2277], ["Ga", 0.5, 0.5, 0.2277], ["Ga", 0.6667, 0.8333, 0.2277], ["Ga", 0.5, 0.0, 0.2277], ["Ga", 0.6667, 0.3333, 0.2277], ["Ga", 0.8333, 0.6667, 0.2277], ["Ga", 0.8333, 0.1667, 0.2277], ["N", 0.1667, 0.6667, 0.2418], ["N", 0.3333, 1.0, 0.2418], ["N", 0.1667, 0.1667, 0.2418], ["N", 0.3333, 0.5, 0.2418], ["N", 0.5, 0.8333, 0.2418], ["N", 0.5, 0.3333, 0.2418], ["N", 0.6667, 0.6667, 0.2418], ["N", 0.8333, 1.0, 0.2418], ["N", 0.6667, 0.1667, 0.2418], ["N", 0.8333, 0.5, 0.2418], ["N", 0.0, 0.8333, 0.2418], ["N", 1.0, 0.3333, 0.2418], ["H", 0.3333, 1.0, 0.2641], ["H", 0.1667, 0.1667, 0.2641], ["H", 0.3333, 0.5, 0.2641], ["H", 0.5, 0.8333, 0.2641], ["H", 0.6667, 0.6667, 0.2641], ["H", 0.6667, 0.1667, 0.2641], ["H", 0.8333, 0.5, 0.2641], ["H", 0.0, 0.8333, 0.2641], ["H", 1.0, 0.3333, 0.2641], ["Be", 0.9662, 0.6508, 0.721], ["O", 0.125, 0.9559, 0.6785], ["Be", 0.4837, 0.8431, 0.9493], ["Be", 0.4266, 0.1515, 0.8435], ["O", 0.0414, 0.1634, 0.8377], ["Be", 0.9956, 0.4341, 0.7569], ["O", 0.4929, 0.7894, 0.9169], ["Be", 0.0131, 0.8222, 0.9506], ["O", 0.2823, 0.3571, 0.8286], ["Mg", 0.6016, 0.4575, 0.7817], ["O", 0.6405, 0.6177, 0.7566], ["Be", 0.4464, 0.9416, 0.8108], ["Be", 0.0312, 0.2029, 0.6694], ["Be", 0.769, 0.3659, 0.7804], ["O", 0.0437, 0.634, 0.8244], ["O", 0.1926, 0.1991, 0.7835], ["O", 0.5315, 0.4929, 0.6564], ["Be", 0.7517, 0.2221, 0.9444], ["O", 0.2378, 0.0072, 0.7587], ["O", 0.8625, 0.0751, 0.7933], ["O", 0.3119, 0.0098, 0.9121], ["O", 0.9441, 0.7098, 0.652], ["Be", 0.7861, 0.3192, 0.6654], ["O", 0.4976, 0.31, 0.835], ["Be", 0.7458, 0.9775, 0.949], ["O", 0.0252, 0.5356, 0.7321], ["Be", 0.1598, 0.223, 0.8144], ["O", 0.1496, 0.3458, 0.6552], ["O", 0.8185, 0.5638, 0.703], ["O", 0.7813, 0.9207, 0.9222], ["O", 0.7304, 0.3261, 0.8604], ["Be", 0.4952, 0.1572, 0.7065], ["Be", 0.7887, 0.9761, 0.7678], ["Be", 0.165, 0.648, 0.7162], ["O", 0.9956, 0.7871, 0.7393], ["Be", 0.9206, 0.9209, 0.9199], ["O", 0.538, 0.2573, 0.903], ["Be", 0.4162, 0.382, 0.8452], ["O", 0.671, 0.7876, 0.6532], ["O", 0.8589, 0.7066, 0.9637], ["O", 0.5108, 0.6621, 0.8325], ["O", 0.8047, 0.882, 0.8328], ["Be", 0.2562, 0.9578, 0.8819], ["O", 0.4618, 0.9864, 0.7778], ["Be", 0.9976, 0.8221, 0.8853], ["Be", 0.343, 0.3125, 0.7765], ["Be", 0.3037, 0.4783, 0.8066], ["Be", 0.5569, 0.2915, 0.7416], ["O", 0.5476, 0.317, 0.7045], ["Be", 0.8296, 0.6492, 0.9327], ["Be", 0.3874, 0.6745, 0.6907], ["O", 0.9698, 0.2786, 0.7532], ["Be", 0.1521, 0.8562, 0.7479], ["Be", 0.6395, 0.8171, 0.9071], ["O", 0.5317, 0.1335, 0.7376], ["Be", 0.1541, 0.0846, 0.7602], ["O", 0.2236, 0.552, 0.6982], ["O", 0.6568, 0.331, 0.6532], ["O", 0.7779, 0.1172, 0.8465], ["O", 0.3216, 0.5001, 0.9191], ["O", 0.9779, 0.0524, 0.6558], ["O", 0.2016, 0.3189, 0.9605], ["O", 0.7022, 0.3149, 0.9621], ["O", 0.9458, 0.7822, 0.9172], ["O", 0.7641, 0.5051, 0.9224], ["O", 0.0503, 0.0722, 0.7364], ["O", 0.4101, 0.8244, 0.6965], ["O", 0.1549, 0.3593, 0.8811], ["Be", 0.6125, 0.0871, 0.7633], ["O", 0.4478, 0.2658, 0.7671], ["Be", 0.3195, 0.393, 0.8936], ["Be", 0.0802, 0.3198, 0.851], ["Be", 0.4212, 0.7469, 0.8331], ["O", 0.6976, 0.0177, 0.7484], ["O", 0.9805, 0.3687, 0.8403], ["Be", 0.692, 0.3089, 0.8941], ["Be", 0.2792, 0.0614, 0.6747], ["O", 0.281, 0.2387, 0.905], ["Be", 0.3672, 0.0235, 0.9441], ["O", 0.2892, 0.6931, 0.854], ["O", 0.8032, 0.1861, 0.6527], ["Be", 0.9388, 0.9033, 0.7321], ["O", 0.5282, 0.9972, 0.6516], ["Be", 0.8638, 0.7812, 0.8243], ["Be", 0.4014, 0.0847, 0.7635], ["O", 0.9387, 0.4632, 0.7852], ["O", 0.332, 0.7803, 0.8045], ["O", 0.9979, 0.2287, 0.7009], ["Be", 0.7892, 0.7294, 0.7695], ["Be", 0.7369, 0.4066, 0.7148], ["Be", 0.3804, 0.1702, 0.8989], ["O", 0.4914, 0.0636, 0.8346], ["Be", 0.0307, 0.4687, 0.8139], ["Be", 0.3521, 0.6562, 0.9249], ["O", 0.7353, 0.4444, 0.8082], ["Mg", 0.577, 0.8486, 0.7235], ["O", 0.9418, 0.4665, 0.6582], ["Be", 0.6584, 0.3613, 0.8362], ["O", 0.2901, 0.0864, 0.8622], ["Be", 0.7535, 0.8865, 0.679], ["Be", 0.623, 0.0475, 0.8398], ["O", 0.6692, 0.7551, 0.8788], ["Be", 0.244, 0.4908, 0.6689], ["O", 0.3669, 0.1969, 0.6565], ["O", 0.4516, 0.4711, 0.8731], ["Be", 0.5394, 0.6238, 0.8642], ["Be", 0.8468, 0.4376, 0.9362], ["Be", 0.3909, 0.9113, 0.669], ["Be", 0.1484, 0.6583, 0.9467], ["Be", 0.0288, 0.1991, 0.7325], ["Be", 0.9251, 0.594, 0.674], ["Be", 0.5405, 0.639, 0.6657], ["O", 0.1913, 0.6234, 0.9098], ["Be", 0.8735, 0.069, 0.8275], ["Mg", 0.7965, 0.1498, 0.7159], ["O", 0.0771, 0.6936, 0.6938], ["O", 0.857, 0.8596, 0.6986], ["O", 0.2518, 0.7924, 0.7401], ["Be", 0.3403, 0.4335, 0.9477], ["Be", 0.0339, 0.7199, 0.8489], ["Be", 0.1045, 0.8072, 0.6698], ["O", 0.7263, 0.2111, 0.7824], ["Be", 0.1828, 0.4761, 0.9029], ["Mg", 0.1985, 0.155, 0.9431], ["Be", 0.3772, 0.8042, 0.7703], ["O", 0.5633, 0.8972, 0.8281], ["Be", 0.3435, 0.8903, 0.7149], ["O", 0.0, 0.518, 0.9557], ["O", 0.2449, 0.8442, 0.6519], ["O", 0.1886, 0.5181, 0.8065], ["Be", 0.4949, 0.6182, 0.7632], ["O", 0.621, 0.8601, 0.9654], ["O", 0.4646, 0.7373, 0.7581], ["O", 0.8215, 0.8679, 0.7564], ["O", 0.3554, 0.1446, 0.9605], ["O", 0.0245, 0.9805, 0.9545], ["O", 0.8018, 0.1298, 0.9595], ["O", 0.7096, 0.403, 0.7504], ["O", 0.3771, 0.6235, 0.6552], ["O", 0.5343, 0.6711, 0.7001], ["O", 0.9754, 0.9601, 0.8852], ["Be", 0.5271, 0.3424, 0.6678], ["O", 0.143, 0.8, 0.9586], ["Be", 0.8312, 0.2743, 0.8511], ["O", 0.8592, 0.703, 0.7968], ["O", 0.4866, 0.4684, 0.9587], ["Mg", 0.1377, 0.1392, 0.8731], ["Be", 0.856, 0.1953, 0.7785], ["Be", 0.9874, 0.9494, 0.6783], ["O", 0.9131, 0.7505, 0.8543], ["Be", 0.2098, 0.6608, 0.8218], ["O", 0.1384, 0.8006, 0.8752], ["Mg", 0.6998, 0.65, 0.7126], ["Be", 0.8972, 0.5757, 0.8032], ["Be", 0.2151, 0.7059, 0.8805], ["O", 0.3716, 0.0206, 0.6946], ["O", 0.8029, 0.3008, 0.9155], ["Mg", 0.5757, 0.369, 0.9385], ["Be", 0.8269, 0.8525, 0.8671], ["Be", 0.6397, 0.815, 0.832], ["O", 0.7025, 0.984, 0.6907], ["O", 0.4628, 0.9718, 0.9585], ["Mg", 0.0064, 0.4154, 0.6966], ["O", 0.4, 0.4741, 0.7803], ["O", 0.3156, 0.6842, 0.9586], ["Be", 0.6732, 0.0505, 0.6642], ["O", 0.7901, 0.3098, 0.7008]]}, "structure_after_r2scan": {"lattice_angstrom": [[9.567, 5.524, 0.0], [-9.567, 5.524, 0.0], [0.0, 0.0, 45.62]], "sites_fractional": [["Ga", 0.9946, 0.4991, 0.6177], ["Ga", 0.1792, 0.839, 0.6142], ["Ga", 0.0022, 0.0126, 0.616], ["Ga", 0.1705, 0.34, 0.6145], ["Ga", 0.3416, 0.6671, 0.6157], ["Ga", 0.3401, 0.1743, 0.6158], ["Ga", 0.51, 0.5012, 0.6157], ["Ga", 0.6707, 0.8312, 0.6142], ["Ga", 0.5058, 0.0055, 0.612], ["Ga", 0.6668, 0.3372, 0.6133], ["Ga", 0.8516, 0.6788, 0.616], ["Ga", 0.8317, 0.1728, 0.6135], ["N", 0.1686, 0.6625, 0.6029], ["N", 0.3401, 0.0086, 0.6001], ["N", 0.1713, 0.1733, 0.602], ["N", 0.3409, 0.5017, 0.6012], ["N", 0.503, 0.833, 0.6007], ["N", 0.5015, 0.3361, 0.5998], ["N", 0.6774, 0.6679, 0.601], ["N", 0.8329, 0.004, 0.6011], ["N", 0.6685, 0.1726, 0.5987], ["N", 0.8371, 0.5056, 0.6009], ["N", 0.0135, 0.8502, 0.6012], ["N", 0.002, 0.338, 0.6013], ["Ga", 0.1663, 0.6649, 0.559], ["Ga", 0.334, 0.0018, 0.5578], ["Ga", 0.1674, 0.1672, 0.5587], ["Ga", 0.3347, 0.5001, 0.5584], ["Ga", 0.5001, 0.8326, 0.558], ["Ga", 0.4999, 0.3337, 0.5578], ["Ga", 0.6683, 0.666, 0.5584], ["Ga", 0.8332, 0.0003, 0.5582], ["Ga", 0.6669, 0.1677, 0.557], ["Ga", 0.8342, 0.5011, 0.5584], ["Ga", 0.0015, 0.8359, 0.5585], ["Ga", 0.0002, 0.3347, 0.5584], ["N", 0.0, 0.5, 0.5441], ["N", 0.1667, 0.8333, 0.5441], ["N", 0.0, 0.0, 0.5441], ["N", 0.1667, 0.3333, 0.5441], ["N", 0.3333, 0.6667, 0.5441], ["N", 0.3333, 0.1667, 0.5441], ["N", 0.5, 0.5, 0.5441], ["N", 0.6667, 0.8333, 0.5441], ["N", 0.5, 0.0, 0.5441], ["N", 0.6667, 0.3333, 0.5441], ["N", 0.8333, 0.6667, 0.5441], ["N", 0.8333, 0.1667, 0.5441], ["Ga", 0.0, 0.5, 0.5012], ["Ga", 0.1667, 0.8333, 0.5012], ["Ga", 0.0, 0.0, 0.5012], ["Ga", 0.1667, 0.3333, 0.5012], ["Ga", 0.3333, 0.6667, 0.5012], ["Ga", 0.3333, 0.1667, 0.5012], ["Ga", 0.5, 0.5, 0.5012], ["Ga", 0.6667, 0.8333, 0.5012], ["Ga", 0.5, 0.0, 0.5012], ["Ga", 0.6667, 0.3333, 0.5012], ["Ga", 0.8333, 0.6667, 0.5012], ["Ga", 0.8333, 0.1667, 0.5012], ["N", 0.1667, 0.6667, 0.4871], ["N", 0.3333, 1.0, 0.4871], ["N", 0.1667, 0.1667, 0.4871], ["N", 0.3333, 0.5, 0.4871], ["N", 0.5, 0.8333, 0.4871], ["N", 0.5, 0.3333, 0.4871], ["N", 0.6667, 0.6667, 0.4871], ["N", 0.8333, 1.0, 0.4871], ["N", 0.6667, 0.1667, 0.4871], ["N", 0.8333, 0.5, 0.4871], ["N", 0.0, 0.8333, 0.4871], ["N", 1.0, 0.3333, 0.4871], ["Ga", 0.1667, 0.6667, 0.4442], ["Ga", 0.3333, 1.0, 0.4442], ["Ga", 0.1667, 0.1667, 0.4442], ["Ga", 0.3333, 0.5, 0.4442], ["Ga", 0.5, 0.8333, 0.4442], ["Ga", 0.5, 0.3333, 0.4442], ["Ga", 0.6667, 0.6667, 0.4442], ["Ga", 0.8333, 1.0, 0.4442], ["Ga", 0.6667, 0.1667, 0.4442], ["Ga", 0.8333, 0.5, 0.4442], ["Ga", 0.0, 0.8333, 0.4442], ["Ga", 1.0, 0.3333, 0.4442], ["N", 0.0, 0.5, 0.4302], ["N", 0.1667, 0.8333, 0.4302], ["N", 0.0, 0.0, 0.4302], ["N", 0.1667, 0.3333, 0.4302], ["N", 0.3333, 0.6667, 0.4302], ["N", 0.3333, 0.1667, 0.4302], ["N", 0.5, 0.5, 0.4302], ["N", 0.6667, 0.8333, 0.4302], ["N", 0.5, 0.0, 0.4302], ["N", 0.6667, 0.3333, 0.4302], ["N", 0.8333, 0.6667, 0.4302], ["N", 0.8333, 0.1667, 0.4302], ["Ga", 0.0, 0.5, 0.3873], ["Ga", 0.1667, 0.8333, 0.3873], ["Ga", 0.0, 0.0, 0.3873], ["Ga", 0.1667, 0.3333, 0.3873], ["Ga", 0.3333, 0.6667, 0.3873], ["Ga", 0.3333, 0.1667, 0.3873], ["Ga", 0.5, 0.5, 0.3873], ["Ga", 0.6667, 0.8333, 0.3873], ["Ga", 0.5, 0.0, 0.3873], ["Ga", 0.6667, 0.3333, 0.3873], ["Ga", 0.8333, 0.6667, 0.3873], ["Ga", 0.8333, 0.1667, 0.3873], ["N", 0.1667, 0.6667, 0.3733], ["N", 0.3333, 1.0, 0.3733], ["N", 0.1667, 0.1667, 0.3733], ["N", 0.3333, 0.5, 0.3733], ["N", 0.5, 0.8333, 0.3733], ["N", 0.5, 0.3333, 0.3733], ["N", 0.6667, 0.6667, 0.3733], ["N", 0.8333, 1.0, 0.3733], ["N", 0.6667, 0.1667, 0.3733], ["N", 0.8333, 0.5, 0.3733], ["N", 0.0, 0.8333, 0.3733], ["N", 1.0, 0.3333, 0.3733], ["H", 0.3333, 1.0, 0.3509], ["H", 0.1667, 0.1667, 0.3509], ["H", 0.3333, 0.5, 0.3509], ["H", 0.5, 0.8333, 0.3509], ["H", 0.6667, 0.6667, 0.3509], ["H", 0.6667, 0.1667, 0.3509], ["H", 0.8333, 0.5, 0.3509], ["H", 0.0, 0.8333, 0.3509], ["H", 1.0, 0.3333, 0.3509], ["Ga", 0.9936, 0.4978, 0.9971], ["Ga", 0.1631, 0.8269, 0.9998], ["Ga", 0.9988, 0.9938, 0.9984], ["Ga", 0.165, 0.3289, 0.0], ["Ga", 0.3272, 0.6645, 0.0003], ["Ga", 0.3363, 0.1619, 0.0008], ["Ga", 0.497, 0.4945, 0.9995], ["Ga", 0.6555, 0.8287, 0.0026], ["Ga", 0.4936, 0.9941, 0.9996], ["Ga", 0.6686, 0.3269, 0.0017], ["Ga", 0.8305, 0.6656, 0.0023], ["Ga", 0.8273, 0.1596, 0.0001], ["N", 0.1592, 0.6593, 0.0138], ["N", 0.3283, 0.9927, 0.0146], ["N", 0.165, 0.1607, 0.0134], ["N", 0.3314, 0.4989, 0.0135], ["N", 0.4888, 0.8285, 0.0161], ["N", 0.5015, 0.3305, 0.0142], ["N", 0.6603, 0.6628, 0.0141], ["N", 0.8335, 0.995, 0.0132], ["N", 0.6614, 0.1572, 0.0149], ["N", 0.8319, 0.4982, 0.0144], ["N", 0.0007, 0.8331, 0.0148], ["N", 0.9958, 0.3304, 0.012], ["Ga", 0.1654, 0.6656, 0.0565], ["Ga", 0.3327, 0.9986, 0.0569], ["Ga", 0.1662, 0.1653, 0.0564], ["Ga", 0.3335, 0.5006, 0.0565], ["Ga", 0.4977, 0.8331, 0.0577], ["Ga", 0.5003, 0.3332, 0.0569], ["Ga", 0.6654, 0.6658, 0.057], ["Ga", 0.8345, 0.9998, 0.0566], ["Ga", 0.6654, 0.1647, 0.0572], ["Ga", 0.8341, 0.4999, 0.0569], ["Ga", 0.0012, 0.8345, 0.057], ["Ga", 0.9995, 0.3339, 0.0559], ["N", 0.0, 0.5, 0.071], ["N", 0.1667, 0.8333, 0.071], ["N", 0.0, 0.0, 0.071], ["N", 0.1667, 0.3333, 0.071], ["N", 0.3333, 0.6667, 0.071], ["N", 0.3333, 0.1667, 0.071], ["N", 0.5, 0.5, 0.071], ["N", 0.6667, 0.8333, 0.071], ["N", 0.5, 0.0, 0.071], ["N", 0.6667, 0.3333, 0.071], ["N", 0.8333, 0.6667, 0.071], ["N", 0.8333, 0.1667, 0.071], ["Ga", 0.0, 0.5, 0.1139], ["Ga", 0.1667, 0.8333, 0.1139], ["Ga", 0.0, 0.0, 0.1139], ["Ga", 0.1667, 0.3333, 0.1139], ["Ga", 0.3333, 0.6667, 0.1139], ["Ga", 0.3333, 0.1667, 0.1139], ["Ga", 0.5, 0.5, 0.1139], ["Ga", 0.6667, 0.8333, 0.1139], ["Ga", 0.5, 0.0, 0.1139], ["Ga", 0.6667, 0.3333, 0.1139], ["Ga", 0.8333, 0.6667, 0.1139], ["Ga", 0.8333, 0.1667, 0.1139], ["N", 0.1667, 0.6667, 0.1279], ["N", 0.3333, 1.0, 0.1279], ["N", 0.1667, 0.1667, 0.1279], ["N", 0.3333, 0.5, 0.1279], ["N", 0.5, 0.8333, 0.1279], ["N", 0.5, 0.3333, 0.1279], ["N", 0.6667, 0.6667, 0.1279], ["N", 0.8333, 1.0, 0.1279], ["N", 0.6667, 0.1667, 0.1279], ["N", 0.8333, 0.5, 0.1279], ["N", 0.0, 0.8333, 0.1279], ["N", 1.0, 0.3333, 0.1279], ["Ga", 0.1667, 0.6667, 0.1708], ["Ga", 0.3333, 1.0, 0.1708], ["Ga", 0.1667, 0.1667, 0.1708], ["Ga", 0.3333, 0.5, 0.1708], ["Ga", 0.5, 0.8333, 0.1708], ["Ga", 0.5, 0.3333, 0.1708], ["Ga", 0.6667, 0.6667, 0.1708], ["Ga", 0.8333, 1.0, 0.1708], ["Ga", 0.6667, 0.1667, 0.1708], ["Ga", 0.8333, 0.5, 0.1708], ["Ga", 0.0, 0.8333, 0.1708], ["Ga", 1.0, 0.3333, 0.1708], ["N", 0.0, 0.5, 0.1848], ["N", 0.1667, 0.8333, 0.1848], ["N", 0.0, 0.0, 0.1848], ["N", 0.1667, 0.3333, 0.1848], ["N", 0.3333, 0.6667, 0.1848], ["N", 0.3333, 0.1667, 0.1848], ["N", 0.5, 0.5, 0.1848], ["N", 0.6667, 0.8333, 0.1848], ["N", 0.5, 0.0, 0.1848], ["N", 0.6667, 0.3333, 0.1848], ["N", 0.8333, 0.6667, 0.1848], ["N", 0.8333, 0.1667, 0.1848], ["Ga", 0.0, 0.5, 0.2277], ["Ga", 0.1667, 0.8333, 0.2277], ["Ga", 0.0, 0.0, 0.2277], ["Ga", 0.1667, 0.3333, 0.2277], ["Ga", 0.3333, 0.6667, 0.2277], ["Ga", 0.3333, 0.1667, 0.2277], ["Ga", 0.5, 0.5, 0.2277], ["Ga", 0.6667, 0.8333, 0.2277], ["Ga", 0.5, 0.0, 0.2277], ["Ga", 0.6667, 0.3333, 0.2277], ["Ga", 0.8333, 0.6667, 0.2277], ["Ga", 0.8333, 0.1667, 0.2277], ["N", 0.1667, 0.6667, 0.2418], ["N", 0.3333, 1.0, 0.2418], ["N", 0.1667, 0.1667, 0.2418], ["N", 0.3333, 0.5, 0.2418], ["N", 0.5, 0.8333, 0.2418], ["N", 0.5, 0.3333, 0.2418], ["N", 0.6667, 0.6667, 0.2418], ["N", 0.8333, 1.0, 0.2418], ["N", 0.6667, 0.1667, 0.2418], ["N", 0.8333, 0.5, 0.2418], ["N", 0.0, 0.8333, 0.2418], ["N", 1.0, 0.3333, 0.2418], ["H", 0.3333, 1.0, 0.2641], ["H", 0.1667, 0.1667, 0.2641], ["H", 0.3333, 0.5, 0.2641], ["H", 0.5, 0.8333, 0.2641], ["H", 0.6667, 0.6667, 0.2641], ["H", 0.6667, 0.1667, 0.2641], ["H", 0.8333, 0.5, 0.2641], ["H", 0.0, 0.8333, 0.2641], ["H", 1.0, 0.3333, 0.2641], ["Be", 0.9627, 0.6583, 0.7211], ["O", 0.1229, 0.961, 0.6789], ["Be", 0.4806, 0.848, 0.9499], ["Be", 0.4219, 0.1635, 0.8444], ["O", 0.036, 0.1727, 0.8388], ["Be", 0.9925, 0.4429, 0.7577], ["O", 0.4881, 0.7949, 0.9173], ["Be", 0.0082, 0.8258, 0.9512], ["O", 0.2759, 0.3677, 0.8292], ["Mg", 0.5955, 0.4649, 0.782], ["O", 0.637, 0.6275, 0.7578], ["Be", 0.4444, 0.9539, 0.8127], ["Be", 0.0313, 0.2091, 0.6701], ["Be", 0.7648, 0.3762, 0.7809], ["O", 0.04, 0.644, 0.8251], ["O", 0.1876, 0.207, 0.7847], ["O", 0.5289, 0.4972, 0.6567], ["Be", 0.7475, 0.2266, 0.9445], ["O", 0.2315, 0.0125, 0.7605], ["O", 0.8558, 0.0841, 0.7945], ["O", 0.311, 0.0179, 0.9122], ["O", 0.9407, 0.7142, 0.6522], ["Be", 0.7836, 0.3238, 0.6658], ["O", 0.4923, 0.3216, 0.8355], ["Be", 0.7426, 0.9831, 0.9495], ["O", 0.0224, 0.5423, 0.7326], ["Be", 0.1545, 0.232, 0.8155], ["O", 0.1491, 0.352, 0.6556], ["O", 0.8151, 0.5691, 0.7032], ["O", 0.7771, 0.927, 0.9226], ["O", 0.7271, 0.3397, 0.8609], ["Be", 0.4913, 0.1633, 0.7071], ["Be", 0.7845, 0.9856, 0.7689], ["Be", 0.1618, 0.6562, 0.7168], ["O", 0.9909, 0.7944, 0.7394], ["Be", 0.9162, 0.9265, 0.9207], ["O", 0.5343, 0.2665, 0.9032], ["Be", 0.4099, 0.3929, 0.8457], ["O", 0.6687, 0.7923, 0.6536], ["O", 0.8543, 0.7089, 0.9639], ["O", 0.5073, 0.6718, 0.8333], ["O", 0.8003, 0.8914, 0.8341], ["Be", 0.2532, 0.968, 0.8821], ["O", 0.4596, 0.9957, 0.7794], ["Be", 0.9933, 0.8305, 0.8858], ["Be", 0.3376, 0.3213, 0.7773], ["Be", 0.2967, 0.4871, 0.8069], ["Be", 0.5507, 0.298, 0.7422], ["O", 0.5439, 0.3225, 0.7048], ["Be", 0.8267, 0.6534, 0.9328], ["Be", 0.3858, 0.6812, 0.6913], ["O", 0.9656, 0.2863, 0.754], ["Be", 0.147, 0.8633, 0.7483], ["Be", 0.6347, 0.8229, 0.9077], ["O", 0.5239, 0.1394, 0.7385], ["Be", 0.1496, 0.0918, 0.7615], ["O", 0.2225, 0.5588, 0.6988], ["O", 0.6547, 0.3351, 0.6534], ["O", 0.7739, 0.1288, 0.8482], ["O", 0.3155, 0.5065, 0.9202], ["O", 0.978, 0.0592, 0.656], ["O", 0.1973, 0.3224, 0.9611], ["O", 0.6972, 0.3183, 0.9622], ["O", 0.9414, 0.7877, 0.9175], ["O", 0.7623, 0.5097, 0.9222], ["O", 0.0475, 0.0799, 0.7375], ["O", 0.4089, 0.831, 0.6973], ["O", 0.148, 0.3662, 0.8821], ["Be", 0.6087, 0.0967, 0.7642], ["O", 0.4413, 0.2743, 0.7674], ["Be", 0.3147, 0.4014, 0.8946], ["Be", 0.0735, 0.3283, 0.852], ["Be", 0.4166, 0.7559, 0.8346], ["O", 0.6937, 0.0277, 0.7492], ["O", 0.976, 0.3788, 0.8407], ["Be", 0.6891, 0.3203, 0.8945], ["Be", 0.2772, 0.0668, 0.6749], ["O", 0.2778, 0.2476, 0.9061], ["Be", 0.3671, 0.031, 0.9442], ["O", 0.2839, 0.6989, 0.8554], ["O", 0.8009, 0.1907, 0.653], ["Be", 0.9357, 0.9113, 0.7327], ["O", 0.5268, 0.9997, 0.6518], ["Be", 0.8602, 0.7918, 0.8254], ["Be", 0.3949, 0.0901, 0.7646], ["O", 0.9342, 0.4739, 0.7857], ["O", 0.3306, 0.7912, 0.8063], ["O", 0.9975, 0.2358, 0.7016], ["Be", 0.7853, 0.7404, 0.7706], ["Be", 0.7333, 0.4122, 0.7151], ["Be", 0.3769, 0.1798, 0.8995], ["O", 0.4869, 0.0744, 0.8365], ["Be", 0.0262, 0.4789, 0.8143], ["Be", 0.3476, 0.6626, 0.9257], ["O", 0.7308, 0.4561, 0.8087], ["Mg", 0.5752, 0.856, 0.7245], ["O", 0.9396, 0.471, 0.6586], ["Be", 0.6536, 0.3736, 0.8367], ["O", 0.2846, 0.0976, 0.8629], ["Be", 0.7486, 0.8898, 0.6798], ["Be", 0.6179, 0.0578, 0.8424], ["O", 0.665, 0.7611, 0.8797], ["Be", 0.2431, 0.4966, 0.6696], ["O", 0.3649, 0.2004, 0.6564], ["O", 0.4446, 0.4801, 0.8738], ["Be", 0.5346, 0.6322, 0.8649], ["Be", 0.8447, 0.4419, 0.9362], ["Be", 0.3894, 0.9158, 0.6692], ["Be", 0.1424, 0.6622, 0.9469], ["Be", 0.0278, 0.2082, 0.7335], ["Be", 0.9227, 0.5989, 0.6741], ["Be", 0.5382, 0.6436, 0.6661], ["O", 0.1852, 0.6306, 0.9107], ["Be", 0.8684, 0.0809, 0.8287], ["Mg", 0.7959, 0.1565, 0.7165], ["O", 0.0734, 0.6985, 0.694], ["O", 0.8549, 0.8669, 0.6992], ["O", 0.246, 0.8012, 0.7397], ["Be", 0.3356, 0.4382, 0.9484], ["Be", 0.0307, 0.73, 0.8494], ["Be", 0.1025, 0.8127, 0.6701], ["O", 0.722, 0.2216, 0.783], ["Be", 0.1761, 0.4822, 0.9042], ["Mg", 0.1943, 0.1593, 0.9439], ["Be", 0.3821, 0.8171, 0.7729], ["O", 0.559, 0.9076, 0.8309], ["Be", 0.3413, 0.8977, 0.7152], ["O", 0.9956, 0.5205, 0.9559], ["O", 0.2429, 0.8489, 0.6523], ["O", 0.1836, 0.5287, 0.8067], ["Be", 0.492, 0.6276, 0.7645], ["O", 0.6185, 0.8641, 0.9657], ["O", 0.4642, 0.7484, 0.7596], ["O", 0.8166, 0.8776, 0.7568], ["O", 0.3516, 0.1486, 0.9608], ["O", 0.0202, 0.9839, 0.955], ["O", 0.7988, 0.1352, 0.9597], ["O", 0.7035, 0.4101, 0.7507], ["O", 0.3753, 0.629, 0.6558], ["O", 0.5326, 0.6774, 0.7007], ["O", 0.9714, 0.9677, 0.8861], ["Be", 0.5249, 0.3474, 0.668], ["O", 0.1372, 0.8026, 0.9587], ["Be", 0.8272, 0.2864, 0.8521], ["O", 0.8583, 0.7163, 0.7975], ["O", 0.4817, 0.4713, 0.9591], ["Mg", 0.1313, 0.1494, 0.8744], ["Be", 0.8506, 0.2043, 0.7793], ["Be", 0.9854, 0.9559, 0.6787], ["O", 0.9091, 0.7587, 0.8549], ["Be", 0.2059, 0.6698, 0.8228], ["O", 0.1355, 0.8104, 0.8757], ["Mg", 0.6976, 0.6557, 0.7135], ["Be", 0.894, 0.5876, 0.8039], ["Be", 0.2103, 0.7144, 0.8816], ["O", 0.3702, 0.0272, 0.6947], ["O", 0.7983, 0.3048, 0.9156], ["Mg", 0.5727, 0.3757, 0.9389], ["Be", 0.8216, 0.8615, 0.8682], ["Be", 0.6356, 0.825, 0.8331], ["O", 0.7009, 0.9901, 0.6915], ["O", 0.4615, 0.9778, 0.9586], ["Mg", 0.0052, 0.4225, 0.6971], ["O", 0.3937, 0.4828, 0.7808], ["O", 0.3141, 0.6905, 0.9593], ["Be", 0.6717, 0.0555, 0.6648], ["O", 0.7869, 0.3148, 0.7013]]}, "definitions": "The barrier for holes is the channel's valence edge less the insulator's, and that for electrons is the insulator's conduction edge less the channel's. By our own rule, the glass's valence edge passes over one filled level for every 20 anions, which in oxides usually puts it 0.2 to 0.7 eV under the highest, and with nitrogen can put it further. Its conduction edge passes over up to as many empty levels that are spread over fewer than ten atoms.", "run_times": ["r²SCAN and HSE06 on the channel's crystal (4 atoms): 11 s on 16 vCPUs (Intel Xeon).", "melt, quench and vibrations of the glass with PET-MAD, 6 runs (150 atoms): 2,165 to 2,335 s each on 4 vCPUs (Intel Xeon).", "r²SCAN relaxation of the glass in the DFT code, 6 runs (150 atoms): 106 to 310 s each on 16 vCPUs (AMD EPYC, Intel Xeon).", "levels of the glass in the DFT code, once with HSE06 and twice with dielectric-dependent PBE0, 6 runs (150 atoms): 158 to 509 s each on 16 vCPUs (AMD EPYC, Intel Xeon).", "melt and quench of the insulator on the channel with PET-MAD, 10 runs (335 atoms): 821 to 2,396 s each on 16 vCPUs (AMD EPYC, Intel Xeon).", "r²SCAN relaxation of the stack in the DFT code, 10 runs (425 atoms): 303 to 823 s each on 16 vCPUs (AMD EPYC, Intel Xeon)."]}